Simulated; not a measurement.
{"formula": "RbLiFeSe2", "space_group": "I-4m2", "property": "refractive index and optical absorption", "method": {"name": "r²SCAN by independent particles, moved to HSE06's gap, without excitons, local fields, phonons or spin–orbit coupling", "program": "dft", "known_error": "We have no test on magnets, and in our tests on 54 other crystals with direct gaps over 1.2 eV, it missed the refractive index measured below the gap by 3% on average."}, "notes": ["HSE06 can open a false gap in a magnetic chalcogenide, pnictide or intermetallic compound of V, Cr, Fe, Co or Ni that is really a metal, or make a real gap far too wide: in one of our tests three times the measured one.", "The onsets share the error of HSE06's gap. In our tests on 44 magnetic insulators of 3d metals, HSE06 missed the measured gap, mostly an edge of absorption, by 0.7 eV on average, and was usually too wide.", "The remaining notes are on the crystal's structure and ground state.", "r²SCAN's large moments can open a gap in a chalcogenide or pnictide of Fe, Co or Ni that is really a metal, as FeSe is, though a real gap may also be over twice as wide.", "r²SCAN can choose the wrong magnetic order, or give one to a crystal that really has none.", "r²SCAN puts the magnetic metals Cr, Fe and Co too low in energy beside many of their compounds, so this crystal's energy above the hull may be too high."], "caution": "Some of these results are doubtful; see the notes after them.", "values": {"refractive_index_at_long_wavelengths": 2.07, "electronic_permittivity": 4.3, "refractive_index_at_589_nm": 2.17, "refractive_index_at_589_nm_by_polarisation": {"across c": 2.21, "along c": 2.09}, "birefringence_at_long_wavelengths": 0.1, "birefringence_at_589_nm": 0.133, "abbe_number": 11, "onset_of_direct_absorption_at_1_per_μm_eV": 2.83, "onset_above_band_gap_eV": 0.17, "onset_of_direct_absorption_at_10_per_μm_eV": 3.03, "direct_absorption_at_589_nm_per_μm": 0, "efficiency_of_an_ideal_solar_cell_0.5_μm_thick_by_direct_absorption_percent": 6.1}, "structure": {"cell": {"a": 4.215, "c": 13.798}, "sites": [["Rb", "2a", 0, 0, 0], ["Li", "2c", 0, 0.5, 0.25], ["Fe", "2d", 0, 0.5, 0.75], ["Se", "4e", 0, 0, 0.3478]], "relaxed_in": "r²SCAN", "starting_structure": "a calculated one from the Alexandria database"}, "ground_state": {"method": "r²SCAN", "program": "dft", "energy_above_hull_meV_per_atom": 33, "magnetic_order": "antiferromagnetic"}, "notes_on_the_results": {"notes": ["Every transition is moved up by 2.08 eV, which makes the least direct gap 2.83 eV, as in HSE06. The band gap in HSE06 is 2.66 eV, and without phonons nothing is absorbed between the two.", "The transition across r²SCAN's least direct gap is forbidden or nearly so: its Kane energy 2|p|²/m is under 0.01 eV. No transition at that point up to 3.0 eV higher has a mean Kane energy of 1 eV.", "The polarisations' onsets lie close together: their spread, from where one reaches 1 per μm to where all do, is 0.03 eV.", "Up to 10 eV, the mean ε₂, smoothed by 0.1 eV, has peaks of 1.4 at 3.1 eV, 1.0 at 3.6 eV, 3.8 at 5.6 eV and 6.2 at 8.4 eV.", "Sunlight (AM1.5G) offers 4.4 mA/cm² above the band gap of 2.66 eV, of which a film 500 nm thick on a mirror, with no reflection at its front, absorbs 2.8 by direct transitions. With only the radiative loss of a perfect absorber with that gap, a film's efficiency would be 6.1%. That is as uncertain as the absorption near the edge.", "The shift exceeds the gap that it corrects, so the strength of the absorption near the edge is uncertain. Where that absorption is strong, the index is uncertain too, even at long wavelengths. In a magnet one shift for all transitions is crude, and those within an ion's own shell, which colour many such crystals, are missing. Its magnetic order, with its orbitals, has less symmetry than the given structure, and so adds to any difference between polarisations. Domains, or warmth, would average that part out.", "The order of its spins splits polarisations that the given structure makes alike, so the spread of the onsets is unsure, and the birefringence may owe something to that order.", "The remaining notes are on the crystal's structure and ground state.", "In its magnetic order, a distortion shifts atoms by up to 0.04 Å, which is averaged out in the structure that is given."]}, "run_times": {"this_property": ["HSE06 single point with band energies (20 atoms, 3×3×3 k-mesh, bands at 11 k-points, spin-polarised): 3.7 min on 32 vCPUs (Intel Xeon).", "r²SCAN single point with independent-particle optics (20 atoms, 144 k-points, 230 bands, k·p interpolation between the k-points, spin-polarised): 7.8 min on 16 vCPUs (Intel Xeon).", "r²SCAN single point with independent-particle optics, with its SCF unconverged, 2 runs (20 atoms, 144 k-points, 1 k-point for the optics, 50 empty bands, spin-polarised): 11 to 17 min each on 16 vCPUs (Intel Xeon).", "r²SCAN single point with independent-particle optics (20 atoms, 144 k-points, 1 k-point for the optics, 50 empty bands, spin-polarised): 32 min on 16 vCPUs (Intel Xeon).", "Together these used 20 vCPU-hours."]}}